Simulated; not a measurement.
{"formula": "Na3ReO5", "space_group": "P3_121", "property": "piezoelectric response", "method": {"name": "r²SCAN, from the Berry phases and stresses of strained cells, the Born charges and the vibrations at Γ, at 0 K", "program": "dft", "known_error": "In our tests of r²SCAN on three crystals like wurtzite, d₃₃ was 2 to 20% from the measured one, and a soft crystal's coefficients, or those whose electrons' and atoms' parts largely cancel, can be much further off."}, "notes": ["The coefficients are the independent ones of one domain, in Voigt's notation, with x along a and y in the plane of a and b. e is for a held strain, and d for a free crystal. Both change sign in the inverted crystal.", "The values leave out spin–orbit coupling.", "The remaining notes are on the crystal's structure and ground state.", "A measured crystal that otherwise matches it is reported with a distortion to a lower symmetry, which the calculated one lacks.", "The gap in r²SCAN is typically 20 to 30% too narrow, by our tests."], "structure": {"cell": {"a": 5.492, "c": 13.563}, "sites": [["Na", "3a", 0.2772, 0, "1/3"], ["Na", "6c", 0.0755, 0.3771, 0.9175], ["Re", "3b", 0.3773, 0, "5/6"], ["O", "3b", 0.7003, 0, "5/6"], ["O", "6c", 0.1605, 0.8372, 0.9405], ["O", "6c", 0.1675, 0.6609, 0.7705]], "relaxed_in": "r²SCAN", "starting_structure": "a measured one from the Crystallography Open Database"}, "values": {"largest_longitudinal_e_C_per_m2": 0.37, "largest_longitudinal_d_pC_per_N": 7.5, "largest_shear_d_pC_per_N": 15.4, "size_of_hydrostatic_d_pC_per_N": 0.0, "largest_longitudinal_g_mV_m_per_N": 88.0, "largest_thickness_coupling_k2_percent": 1.9, "largest_shear_thickness_coupling_k2_percent": 6.4, "largest_clamped_film_e31f_C_per_m2": 0.53, "largest_harvesting_figure_GPa": 3.4, "e_C_per_m2": {"e11": 0.37, "e14": -0.05}, "d_pC_per_N": {"d11": 7.5, "d14": -4.9}, "elastic_constants_GPa": {"C11": 87.0, "C12": 35.4, "C13": 33.4, "C33": 76.1, "C44": 21.8, "C14": 4.1}}, "ground_state": {"method": "r²SCAN", "program": "dft", "energy_above_hull_meV_per_atom": 0, "magnetic_order": "none"}, "notes_on_the_results": {"notes": ["The longitudinal e is largest in size along a, at +0.37 C/m². Of that, −0.26 comes from the electrons with the atoms held, and +0.63 from the atoms' shifts.", "A plate's most nearly longitudinal thickness vibration has a coupling k² of up to 1.9%, with the plate's normal along a. Along it, the static permittivity with the cell held is 9.0, and the stiffness against stretching is 87 GPa. A shear thickness vibration's k² is up to 6.4%, with the normal along (x, y, z) = (0.00, −0.99, 0.13). Its motion is along (x, y, z) = (1.00, 0.00, 0.00), with an e of 0.37 C/m² in size and a stiffness at zero field of 24.7 GPa. The static permittivity along that normal is 9.0.", "In a film that its substrate holds in the plane, the transverse coefficient e₃₁,f, which is the charge on its faces for a stretch in the plane, is up to 0.53 C/m² in size, with the film's normal along a. With that normal, e₃₁,f is −0.53 C/m² for a stretch along (x, y, z) = (0.00, 0.99, 0.16), against −0.13 for one across that. Of the −0.53, +0.37 comes from the electrons with the atoms held, and −0.90 from the atoms' shifts. The harvesting figure e₃₁,f²/ε is up to 3.4 GPa, with the normal along a, where the film's relative permittivity is 9.2.", "In size, the largest longitudinal d is 7.5 pC/N, along a. The largest voltage coefficient g of a plate with electrodes on its faces, which is d over the free crystal's permittivity, both along its normal, is 88.0 mV m/N, along a. The largest shear coefficient of any cut is 15.4 pC/N in size, with the field along (x, y, z) = (0.00, −0.99, 0.16), and the shear in a plane that contains the field. The crystal isn't polar, so an equal pressure on all sides gives no polarisation.", "The remaining notes are on the crystal's structure and ground state.", "The crystal's relaxation began in space group P3_1 with 27 atoms in the primitive cell, and ended within 0.03 Å of the higher symmetry of space group P3_121."]}, "run_times": {"this_property": ["r²SCAN DFPT Γ-point phonons, permittivity and Born charges with their ground state (27 atoms, 50 k-points, further k-points of its own for the field's response): 56 s on 16 vCPUs (AMD EPYC).", "r²SCAN single point with Berry-phase polarisation (27 atoms, 50 k-points): 27 s on 4 vCPUs (Intel Xeon).", "r²SCAN single point with Berry-phase polarisation, 4 runs (27 atoms, 50 k-points): 9 to 17 s each on 16 vCPUs, summing to 49 s.", "Together these used 30 vCPU-minutes."]}}